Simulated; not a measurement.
{"formula": "C8H8Cu2Mo4N4O13", "space_group": "P-1", "property": "effective masses", "method": {"name": "r²SCAN+rVV10 without spin–orbit coupling or phonons, as the bare bands' conductivity masses, averaged over each edge's carriers at 300 K", "program": "The DFT code and BoltzTraP2 26.3.1"}, "notes": ["The layers lie in the bc plane.", "A carrier's mass is the harmonic mean over directions.", "The distance to the next band is the least at one k-point, among the states within 0.1 eV of the edge.", "A density-of-states mass gives the effective density of states at 300 K, and can lie under the conductivity mass where a band isn't parabolic.", "Values are capped at 50 mₑ. A heavier mass is only rough, and the interpolation's noise can make it far too light.", "Coordinates of k are in the reciprocal axes of the conventional cell.", "The remaining notes are on the crystal's structure and ground state.", "r²SCAN binds monovalent Cu in oxides too weakly against divalent Cu and the metal, by about 0.1 eV for each Cu atom in our test against measurement. So it makes Cu₂O unstable against CuO and Cu, though the real one is stable.", "r²SCAN+rVV10 puts Cu's and Ag's filled d levels too high, so such a compound's gap is typically 0.8 to 1.5 eV too narrow, and can close."], "caution": "Some of these results are doubtful; see the notes after them.", "structure": {"cell": {"a": 9.705, "b": 9.683, "c": 10.557, "alpha": 89.72, "beta": 73.56, "gamma": 72.4}, "sites": [["Cu", "2i", 0.0114, 0.2259, 0.422], ["Cu", "2i", 0.0776, 0.029, 0.6434], ["Mo", "2i", 0.096, 0.1925, 0.9433], ["Mo", "2i", 0.0968, 0.4542, 0.7159], ["Mo", "2i", 0.1865, 0.4608, 0.0199], ["Mo", "2i", 0.2085, 0.7232, 0.7965], ["C", "2i", 0.2332, 0.8149, 0.2035], ["C", "2i", 0.2594, 0.6056, 0.3685], ["C", "2i", 0.3314, 0.0996, 0.2823], ["C", "2i", 0.362, 0.6936, 0.1653], ["C", "2i", 0.3742, 0.5843, 0.2496], ["C", "2i", 0.3826, 0.908, 0.4591], ["C", "2i", 0.4772, 0.0032, 0.2574], ["C", "2i", 0.4965, 0.0962, 0.6515], ["O", "2i", 0.0018, 0.6103, 0.9161], ["O", "2i", 0.021, 0.4175, 0.3544], ["O", "2i", 0.058, 0.6119, 0.1578], ["O", "2i", 0.0928, 0.8248, 0.7017], ["O", "2i", 0.0923, 0.8301, 0.9638], ["O", "2i", 0.1367, 0.0919, 0.7945], ["O", "2i", 0.1863, 0.3097, 0.6004], ["O", "2i", 0.2157, 0.0914, 0.0233], ["O", "2i", 0.2086, 0.3314, 0.8692], ["O", "2i", 0.2485, 0.5443, 0.6969], ["O", "2i", 0.289, 0.5693, 0.926], ["O", "2i", 0.308, 0.3529, 0.0939], ["O", "2i", 0.3713, 0.7656, 0.7453], ["N", "2i", 0.1258, 0.8302, 0.3186], ["N", "2i", 0.1407, 0.7259, 0.4031], ["N", "2i", 0.2191, 0.0979, 0.3888], ["N", "2i", 0.2446, 0.0022, 0.4788], ["H", "2i", 0.2128, 0.9036, 0.1411], ["H", "2i", 0.261, 0.5251, 0.4401], ["H", "2i", 0.3013, 0.1811, 0.2159], ["H", "2i", 0.3948, 0.8358, 0.5369], ["H", "2i", 0.3863, 0.1741, 0.6622], ["H", "2i", 0.4468, 0.6862, 0.0711], ["H", "2i", 0.4351, 0.9916, 0.8308], ["H", "2i", 0.4682, 0.4847, 0.2256]], "relaxed_in": "r²SCAN+rVV10", "starting_structure": "a measured one from the Crystallography Open Database"}, "values": {"electron_mass_mₑ": "over 50", "electron_masses_by_direction_mₑ": {"at 20° from [1−10]": "over 50", "at 16° from b": "over 50", "at 3° from the normal to the ab plane": "over 50"}, "electron_mass_within_layers_mₑ": "over 50", "electron_density_of_states_mass_mₑ": 13, "effective_density_of_conduction_states_at_300_K_per_cm3": 1.2e+21, "conduction_bottom_at": "zone-boundary point k = (0.5, 0.5, 0)", "distance_to_the_next_conduction_band_eV": 0.22, "hole_mass_mₑ": "over 50", "hole_masses_by_direction_mₑ": {"along b": 23, "along c": "over 50", "normal to the bc plane": "over 50"}, "hole_mass_within_layers_mₑ": 43, "hole_density_of_states_mass_mₑ": 14, "effective_density_of_valence_states_at_300_K_per_cm3": 1.3e+21, "valence_top_at": "zone-boundary point k = (0.5, 0.5, 0)", "distance_to_the_next_valence_band_eV": 0.08}, "ground_state": {"method": "r²SCAN+rVV10", "program": "dft", "energy_above_hull_meV_per_atom": 213, "magnetic_order": "none"}, "notes_on_the_results": {"notes": ["Electrons, whose edge lies at the zone-boundary point k = (0.5, 0.5, 0): 76 mₑ at 20° from [1−10], 170 at 16° from b and 630 at 3° from the normal to the ab plane, with a harmonic mean of 140. Within the layers the mass runs from 150 mₑ at 5° from b to 390 at 5° from c, with a harmonic mean of 220. Their density-of-states mass, with all bands and valleys, is 13.0 mₑ. At the edge's own wavevector, the next band lies 0.26 eV higher. Among the states within 0.1 eV of the edge, that vertical distance falls to about 0.22 eV.", "Holes, whose edge lies at the zone-boundary point k = (0.5, 0.5, 0): 22.6 mₑ along b, 550 along c and 3500 normal to the bc plane, with a harmonic mean of 65. Within the layers the mass runs from 22.6 mₑ along b to 550 along c, with a harmonic mean of 43.4, or 31.1 with the heavier counted as 50. Their density-of-states mass, with all bands and valleys, is 14.2 mₑ. At the edge's own wavevector, the next band lies 0.13 eV lower. Among the states within 0.1 eV of the edge, that vertical distance falls to about 0.08 eV.", "The gap of these bands, 0.92 eV, is well under HSE06's with spin–orbit coupling, 1.85, so their edges may be other states than the real ones, or have other shapes."], "on_the_method": {"known_error": "We have no test on bands as narrow as its electrons' and holes', whose masses depend strongly on the functional, and whose real carriers often hop as small polarons."}}, "run_times": {"this_property": ["r²SCAN+rVV10 single point with band energies, 5 runs (78 atoms, 36 k-points): from 50 s (bands at 1 k-point) to 3.9 min (bands at 320 k-points) on 16 vCPUs (Intel Xeon), summing to 9.9 min.", "BoltzTraP2, band interpolation and Boltzmann transport (78 atoms, 9 bands, 37 irreducible k-points): 4 s on 4 vCPUs (AMD EPYC).", "Together these used 2.6 vCPU-hours."]}}